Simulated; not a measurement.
{"formula": "MnCu6Ge2", "space_group": "C2/m", "property": "plasma frequency and Fermi velocity", "method": {"name": "r²SCAN", "program": "The DFT code and BoltzTraP2 26.3.1", "known_error": "In our tests on 28 metals, its plasma frequencies missed the measured ones by 13% in the median and were mostly too high, most of all in the magnets Fe and FeSn, at 1.7 and 2.6 times the measured."}, "notes": ["BoltzTraP2 interpolated the bands from 10801 irreducible k-points. The sums over the Fermi surface are at 300 K, without spin–orbit coupling. The plasma frequency is Drude's, unscreened. All electrons are taken to have one mean free path λ, which isn't calculated. Correlations that make electrons heavier are left out.", "These are the figures of the magnetic order that is given, and can change much with that order.", "The remaining notes are on the crystal's structure and ground state.", "r²SCAN can give a metal moments that are too large, or that the real one lacks, and can choose the wrong order."], "caution": "The crystal's structure or ground state is in some doubt; see the notes after the results.", "values": {"plasma_frequency_eV": 4.24, "rms_fermi_velocity_1e5_m_per_s": 5.42, "resistivity_times_mean_free_path_1e-16_ohm_m2": 16.1, "lowest_plasma_frequency_eV": 3.77, "highest_plasma_frequency_eV": 4.76, "resistivity_times_mean_free_path_along_best_axis_1e-16_ohm_m2": 13.5, "resistivity_times_mean_free_path_along_worst_axis_1e-16_ohm_m2": 18.9}, "structure": {"cell": {"a": 5.483, "b": 11.95, "c": 3.904, "beta": 113.02}, "sites": [["Mn", "2a", 0, 0, 0], ["Cu", "4i", 0.3476, 0, 0.6705], ["Cu", "8j", 0.1609, 0.3397, 0.8299], ["Ge", "4h", 0, 0.1555, 0.5]], "relaxed_in": "r²SCAN", "starting_structure": "a calculated one from the Alexandria database"}, "ground_state": {"method": "r²SCAN", "program": "dft", "energy_above_hull_meV_per_atom": 95, "magnetic_order": "antiferromagnetic"}, "notes_on_the_results": {"notes": ["The plasma frequency is 4.76 eV at 18° from c, 4.13 at 18° from the normal to the bc plane and 3.77 along b, with a root mean square of 4.24. On their own k-mesh, these sums have 0.31 states per eV and atom at the Fermi level.", "The resistivity times λ is 13.5 × 10⁻¹⁶ Ω m² at 18° from c, 16.8 at 18° from the normal to the bc plane and 18.9 along b, with a harmonic mean of 16.1.", "The remaining notes are on the crystal's structure and ground state.", "In its magnetic order, a distortion strains the crystal by up to 1.5% and shifts atoms by up to 0.07 Å, which is averaged out in the structure that is given."]}, "run_times": {"this_property": ["r²SCAN single point with band energies, 70 runs (18 atoms, 600 k-points, spin-polarised): from 57 s (bands at 160 k-points) to 7.0 min (bands at 276 k-points) on 16 vCPUs, summing to 3.0 h.", "BoltzTraP2, band interpolation and Boltzmann transport, 3 runs (18 atoms, 18 bands): from 5 s (170 irreducible k-points) to 16 s (1,250 irreducible k-points) on 4 vCPUs (AMD EPYC), summing to 27 s.", "BoltzTraP2, band interpolation and Boltzmann transport, 2 runs (18 atoms, 18 bands): 39 s (3,922 irreducible k-points) and 4.0 min (10,801 irreducible k-points) on 32 vCPUs (Intel Xeon).", "Together these used 51 vCPU-hours."]}}